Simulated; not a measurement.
{"formula": "Li2HfO3", "space_group": "C2/c", "property": "point defect", "of": {"defect": "Mn on Hf's site"}, "method": {"name": "HSE06 supercell at one k-point, with the atoms held where r²SCAN left them after a search in PBEsol, and corrected for its size", "program": "VASP 6.6.1, with our DFT code for the band gap and the permittivities, and pydefect 0.10.1 for the correction", "known_error": "Twelve levels of V to Ni in five semiconductors, none an oxide or halide, lay 0.2 eV too near the valence band on average and up to 0.75."}, "notes": ["Charges from +3 to −3 were calculated, in a supercell of 96 atoms whose images lie 10.7 Å apart. There, at one mean-value k-point, away from Γ, VASP relaxed 43 defect structures with PBEsol, and then, with r²SCAN, the best at each charge that the defect held. A relaxation stops, often at its first step in the second functional, once it is predicted to gain under 4 meV more in the first or 8 meV in the second, and that gain is counted. One that runs out of steps may have up to 50 meV left. The size correction (after Kumagai and Oba) uses a static permittivity of 19 to 47 by axis.", "Only the nearest neighbours are listed, so longer bonds may be left out.", "The remaining notes are on the crystal's structure and ground state.", "The gap in r²SCAN is typically 20 to 30% too narrow, by our tests."], "caution": "Some of these results are doubtful; see the notes after them.", "structure": {"cell": {"a": 5.363, "b": 8.967, "c": 5.359, "beta": 112.29}, "sites": [["Li", "4e", 0, 0.2407, 0.25], ["Li", "4e", 0, 0.9249, 0.25], ["Hf", "4e", 0, 0.5913, 0.25], ["O", "4c", 0.25, 0.25, 0], ["O", "8f", 0.2298, 0.4243, 0.5135]], "relaxed_in": "r²SCAN", "starting_structure": "a calculated one from the Materials Cloud three-dimensional crystals database, as copied in the data set Massive Atomic Diversity"}, "values": {"host_band_gap_eV": 6.02, "stable_charges": [1, 0, -1, -2], "further_charges_may_be_stable": true, "transition_levels": [{"charges": "+1/0", "above_valence_band_eV": 0.12, "below_conduction_band_eV": 5.9}, {"charges": "0/-1", "above_valence_band_eV": 2.66, "below_conduction_band_eV": 3.35}, {"charges": "-1/-2", "above_valence_band_eV": 3.62, "below_conduction_band_eV": 2.4}]}, "ground_state": {"method": "r²SCAN", "program": "our DFT code", "energy_above_hull_meV_per_atom": 0, "magnetic_order": "none"}, "notes_on_the_results": {"notes": ["VASP then ran HSE06 on seven of the defect's structures and on the perfect cell, with the atoms held. Those are the states that were stable in r²SCAN or might become so, with any other spin that lay lowest in PBEsol but that neither of the two could hold, and the hybrid hasn't tested any other charge. The valence-band top is the perfect cell's highest level, moved by r²SCAN's step from its k-point to the true top, and the gap of 6.0 eV is HSE06's by our DFT code. These values leave out spin–orbit coupling, which narrows the ground state's gap by 0.02 eV.", "The study in r²SCAN has these doubts. At a charge of +3, but for the move of the valence-band top to HSE06's, holes are bound hardly more deeply than in the perfect crystal, if at all, and may lie on the host. So that charge isn't counted. The charge +2 misses being stable by 0.40 eV. But its hole is taken to move with the valence-band top from r²SCAN to HSE06, which adds 0.75 eV, while those at +3 aren't, in much the same structure. So it may be stable, and its energy and levels aren't settled. Whether a charge more positive than +1 is stable isn't known, since that turns on an energy that this method can't give. The hybrid ran only on its structures, so a level beside a charge of +3 isn't settled here either.", "As the Fermi level rises through the gap, the defect's charge goes from +1 to 0, then −1, then −2. (+1/0) lies 0.12 eV above the valence-band top and 5.90 eV below the conduction-band bottom. (0/−1) lies 2.66 eV above the valence-band top and 3.35 eV below the conduction-band bottom. (−1/−2) lies 3.62 eV above the valence-band top and 2.40 eV below the conduction-band bottom.", "Counting from the valence-band top, the study from r²SCAN's energies, in the same gap, has (+3/+1) at 0.14 eV; (+1/0) at 0.68 eV; (0/−1) at 3.23 eV; (−1/−2) at 3.95 eV. Not all of that study's levels are settled.", "At a charge of +1, with two unpaired electrons and 76% of the atoms' spin on one Mn, it has 6 O at 1.84 to 2.01 Å, where Hf had 6 O at 2.06 to 2.11 Å. At a charge of 0, with three unpaired electrons and 96% of the atoms' spin on one Mn, it has 6 O at 1.91 to 1.98 Å, where Hf had 6 O at 2.06 to 2.11 Å. At a charge of −1, with four unpaired electrons and 96% of the atoms' spin on one Mn, it has 6 O at 1.91 to 2.14 Å, where Hf had 6 O at 2.06 to 2.11 Å. At a charge of −2, with five unpaired electrons and 94% of the atoms' spin on one Mn, it has 6 O at 2.10 to 2.21 Å, where Hf had 6 O at 2.06 to 2.11 Å.", "At a charge of +2, HSE06 leaves a force of 1.1 eV/Å, net of any in the perfect cell, on an atom of a localised state that misses being stable by 0.19 eV, so that state might gain up to some tenths of an eV by relaxing.", "At a charge of +1 at least one starting structure didn't settle, or rearranged the whole cell, and is left out. Where Mn has a partly filled d or f shell, its levels are less sure, since its structures and spins come from semilocal functionals, and a hybrid too can misplace such a shell. Not every starting structure settled in the search for a distortion that traps an electron at a charge of +3, so a lower state at a charge of +2 may have been missed.", "In the study in r²SCAN, the last hole at a charge of +1 is bound hardly more deeply, if at all, than one that traps itself in the perfect crystal, which gains 0.77 eV with its self-interaction avoided. So it may belong or pass to the host, and that charge may not be stable. HSE06 often makes so wide a gap too narrow, by a few tenths of an eV or, in the widest, by over 2 eV, so levels may lie further from one edge or both than is given, and one just inside the true gap may be missed."]}, "run_times": {"this_property": ["Our DFT code, r²SCAN single point (12 atoms, 84 k-points): 6 s on 4 vCPUs (Intel Xeon 6975P-C).", "Our DFT code, HSE06 single point with band energies (12 atoms, 60 k-points, bands at 3 k-points): 42 s on 16 vCPUs (Intel Xeon).", "Our DFT code, r²SCAN single point with band energies (12 atoms, 180 k-points, bands at 4 k-points): 26 s on 4 vCPUs (Intel Xeon 6975P-C).", "Our DFT code, r²SCAN DFPT Γ-point phonons, permittivity and Born charges with their ground state (12 atoms, 84 k-points, further k-points of its own for the field's response): 33 s on 4 vCPUs (AMD EPYC 9R45).", "pydefect, finite-size charge corrections, 55 runs: 2 to 6 s each on 4 vCPUs, summing to 2.4 min.", "Its runs, timed or not, include those on the perfect crystal, and the semilocal search for the defect's structures."]}}